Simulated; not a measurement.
{"formula": "Ag3AlSe3", "space_group": "P2_1/c", "property": "spin–orbit splittings at the band edges", "method": {"name": "r²SCAN with spin–orbit coupling", "program": "dft", "known_error": "In our tests on 11 semiconductors with no atom heavier than tellurium, r²SCAN's split-off energies were typically 5% under the measured ones (in Carrier and Wei, arXiv:cond-mat/0403409), while its gaps are usually too narrow, and its spin splittings have had only one test against measurement (Sakano et al., arXiv:1205.3005)."}, "notes": ["The bands, and so the gap, were made self-consistent with spin–orbit coupling, with no atom moved.", "The crystal has an inversion, which with time reversal keeps every level twofold, so no band's spins are split.", "Coordinates of k are in the reciprocal axes of the conventional cell.", "The remaining notes are on the crystal's structure and ground state.", "r²SCAN+rVV10 puts Cu's and Ag's filled d levels too high, so such a compound's gap is typically 0.6 to 1.1 eV too narrow, and can close."], "caution": "The crystal's structure or ground state is in some doubt; see the notes after the results.", "values": {"r²SCAN_gap_without_the_coupling_eV": 1.32, "r²SCAN_gap_with_the_coupling_eV": 1.31, "valence_top_at": "zone-boundary point k = (0.5, 0, −1)", "conduction_bottom_at": "Γ", "valence_spin_splitting_meV": 0, "valence_spin_splitting_coefficient_α_eV_Å": 0, "conduction_spin_splitting_meV": 0, "conduction_spin_splitting_coefficient_α_eV_Å": 0}, "structure": {"cell": {"a": 6.989, "b": 13.207, "c": 9.906, "beta": 135.26}, "sites": [["Ag", "4e", 0.0217, 0.1722, 0.2798], ["Ag", "4e", 0.1247, 0.1515, 0.0421], ["Ag", "4e", 0.4404, 0.7154, 0.8464], ["Al", "4e", 0.0275, 0.074, 0.6431], ["Se", "4e", 0.1889, 0.5441, 0.7583], ["Se", "4e", 0.2818, 0.5767, 0.2031], ["Se", "4e", 0.3448, 0.2125, 0.8028]], "relaxed_in": "r²SCAN+rVV10", "starting_structure": "a calculated one from the Alexandria database"}, "ground_state": {"method": "r²SCAN+rVV10", "program": "dft", "energy_above_hull_meV_per_atom": 34, "magnetic_order": "none"}, "notes_on_the_results": {"notes": ["Without the coupling, neither edge is a threefold level that lies clear of the other bands, so no split-off energy is given.", "The remaining notes are on the crystal's structure and ground state.", "The crystal's relaxation moved far from the starting structure."]}, "run_times": {"this_property": ["r²SCAN single point (28 atoms, 16 k-points): 45 s on 4 vCPUs (Intel Xeon).", "r²SCAN single point (28 atoms, 64 k-points): 17 s on 16 vCPUs (AMD EPYC).", "r²SCAN single point with band energies, 4 runs (28 atoms, 16 k-points): from 9 s (bands at 10 k-points) to 65 s (bands at 68 k-points) on 16 vCPUs, summing to 1.9 min.", "r²SCAN+SOC single point with band energies (28 atoms, 16 k-points, with a search for the band edges over many further k-points): 56 s on 16 vCPUs (Intel Xeon).", "Together these used 52 vCPU-minutes."]}}